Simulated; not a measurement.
{"fragment": "WH2(cyclo[CCHCHCHCH])Cp", "formula": "WC10H11", "abbreviations": {"Cp": "cyclopentadienyl, C5H5"}, "face": "W(110)", "about": "Part of a network of reactions for the thermal atomic layer deposition of W on itself. The slab was cut from the crystal at rev-vdW-DF2's lattice (a = 3.172 Å), and is 6.7 Å thick, with its lowest 50% of atoms held. In rev-vdW-DF2's tests of this slab with Cl, CO and an adatom, a finer k-mesh than the energies' moved an energy of adsorption by up to 0.04 eV (2.1%), a wider cell (where the site was the same) by 0.010 eV (0.5%), and more held layers by 0.02 eV (0.8%), where the percentages are of those energies' mean size.", "method": "Plane-wave PAW DFT. rev-vdW-DF2 made the structures and vibrations, from starts that learned potentials proposed, and r²SCAN+rVV10, optB88-vdW and RPBE are single points on those structures. optB88-vdW is close kin to rev-vdW-DF2, so their agreement shows little, and RPBE has no dispersion, so it binds large fragments too weakly. A star marks what is adsorbed. Each fragment is alone in its cell on a clean face, where a film that grows is crowded and rough. Energies are electronic, with no zero-point energy unless they say so. The slab is W100, with its lowest 50 atoms held, in a cell of 1.78 nm² by 25 Å, with a dipole correction. Its k-mesh is 2×2 shifted for structures and 3×3 shifted for energies, which are extrapolated from a Gaussian smearing of 0.2 eV. Each energy had a search for lower electronic states. rev-vdW-DF2's also tested for a magnet, and the other methods have spin only where it found one. Free molecules and solids were relaxed in rev-vdW-DF2 too, in cells and meshes of their own, and each method has one cutoff for them and the slab. Atoms count as bonded within 1.22 times the sum of their covalent radii plus 0.1 Å, and hollows of different stacking aren't told apart. Wavenumbers are with the slab held still, so by the reduced mass the stretch of a bond to one of its atoms is too low, by up to about half where that atom is much the lighter.", "search": "The learned potential PET-MAD relaxed 112 starts, which were made by docking it at random sites. It then tried 96 changes to the lowest. Another learned potential relaxed 144 more starts. DFT relaxed 4 of the proposed structures.", "known_errors": ["Against 9 binding energies of H, O and small molecules on Ru, Rh and Ir, derived from measurements, the mean absolute error was 0.33 eV (29% of the mean size) in rev-vdW-DF2, 0.49 (43%) in r²SCAN+rVV10, 0.33 (29%) in optB88-vdW and 0.29 (25%) in RPBE. In rev-vdW-DF2, all of them were too strong. RPBE's error is mostly that of NH₃ and two alkanes, which it binds too weakly or not at all. In rev-vdW-DF2, 7 differences between them of over 0.2 eV (0.61 on average) were 25% off, and 100% had the right sign. So rev-vdW-DF2 missed our pass mark (0.2 eV and 25%, with differences under 50% off and 85% right in sign). Trends between faces are barely tested. No measured case had a halogen, a precursor or a large ligand, or was on Mo or a compound.", "In all 26 whole reactions that were checked against tabulated enthalpies (of metal halides, carbonyls and RuO₄), all four methods put the way from the gaseous precursor to the film too far uphill, by a mean 1.6 to 1.9 eV a molecule (47% to 57% of the mean size). Their spread doesn't show this error, and how it's shared among the steps is unknown.", "A random 75 early fragments were searched again, about three times as hard and from another seed. In rev-vdW-DF2 that found a state over 0.1 eV lower (3% of a mean formation energy) in 6 of them, by at most 0.8 eV. The larger ones among them had had about 50 to 65 starts on PET-MAD, where later ones have 112."], "first_starts_that_became_something_else_on_PET-MAD": {"WH(cyclo[CCHCHCHCH])(Cp)* + H*": 11, "WH(cyclo[CCCHCHCH])(Cp)* + 2 H*": 4, "WHCp2*": 4, "WH([CH]1[CH][CH][C]([CH]2[CH][CH][CH][CH]2)[CH]1)* + H*": 3, "others": 18}, "formation_energy_eV": {"reaction": "W(solid) + 10 CH4(g) → WH2(cyclo[CCHCHCHCH])(Cp)* + 14.5 H2(g)", "rev-vdW-DF2": 7.08, "r²SCAN+rVV10": 8.07, "optB88-vdW": 7.22, "RPBE": 10.48, "range": "3.40 eV, 41% of their mean size (0.99 eV without RPBE)", "signs": "agree"}, "in_rev-vdW-DF2": {"bonded": "W to 4 W; C to 1 W (×3); C to 2 W (×2); H to 1 W (×2)", "bonds_to_the_slab_Å": {"W1–W(s)": [2.6, 2.85, 3.04, 3.12], "C12–W(s)": [2.2], "C13–W(s)": [2.38], "C15–W(s)": [2.51, 2.59], "C17–W(s)": [2.25], "C19–W(s)": [2.44, 2.56], "H21–W(s)": [1.94], "H22–W(s)": [1.94]}, "own_bonds_Å": {"W1–C2": 2.37, "W1–C4": 2.35, "C2–C4": 1.43, "W1–C6": 2.35, "C4–C6": 1.43, "W1–C8": 2.37, "C6–C8": 1.42, "W1–C10": 2.36, "C2–C10": 1.43, "C8–C10": 1.42, "W1–C12": 2.13, "C12–C13": 1.47, "C13–C15": 1.46, "C15–C17": 1.46, "C12–C19": 1.46, "C17–C19": 1.48, "W1–H21": 1.84, "W1–H22": 1.83}, "bader_charge_e": -1.17, "bader_charges_e": {"W1": 1.13, "C2": -0.14, "C4": -0.14, "C6": -0.13, "C8": -0.12, "C10": -0.13, "C12": -0.47, "C13": -0.22, "C15": -0.22, "C17": -0.23, "C19": -0.27}, "work_function_eV": {"clean": 5.04, "with_it": 4.19}, "d_band_centre_of_the_bonded_atoms_when_clean_eV": 0.01, "largest_move_of_a_slab_atom_Å": 0.11, "wavenumbers_cm-1": "48 51 66 96 101 122 148 196 245 256 280 314 322 343 376 566 580 588 628 688 698 715 740 760 778 796 809 812 824 827 841 863 879 898 929 942 988 996 997 1020 1041 1049 1105 1113 1136 1147 1213 1231 1240 1272 1294 1343 1344 1352 1403 1415 1501 2860 3054 3078 3099 3127 3136 3146 3152 3162", "poses_and_their_eV_above_it_on_the_structures_mesh": [["W to 4 W; C to 1 W (×3); C to 2 W (×2); H to 1 W (×2)", 0.0], ["W to 4 W; C to 1 W (×3); C to 2 W (×2); H to 1 W (×2)", 0.05]], "structure_Å": "W1 0.00 0.00 2.20; C2 0.49 1.96 3.42; H3 0.42 2.96 2.99; C4 1.65 1.13 3.44; H5 2.63 1.39 3.03; C6 1.32 -0.07 4.15; H7 1.99 -0.90 4.34; C8 -0.04 0.03 4.57; H9 -0.60 -0.73 5.10; C10 -0.55 1.27 4.11; H11 -1.57 1.64 4.26; C12 -1.13 -1.81 2.22; C13 -0.56 -3.16 2.20; H14 0.45 -3.36 2.56; C15 -1.61 -4.17 2.20; H16 -1.49 -5.15 2.65; C17 -2.89 -3.46 2.18; H18 -3.75 -3.80 2.76; C19 -2.55 -2.03 2.04; H20 -3.29 -1.24 2.30; H21 1.25 -1.32 1.95; H22 -1.72 0.59 1.96; W(s) -1.03 -1.56 0.04; W(s) -1.92 1.09 0.10; W(s) 1.75 -1.49 0.09; W(s) 0.84 1.12 0.00; W(s) -0.12 -4.15 0.08; W(s) -2.88 -4.14 0.03; W(s) -3.80 -1.48 0.02"}, "notes_on_the_results": {"doubts": ["It has a ring that lies on the slab, and holds its W by only one carbon, so it's well on the way to splitting."]}, "run_times": ["a search for a fragment's poses with the learned potential PET-MAD (122 atoms): 1,747 s on 16 vCPUs (Intel Xeon).", "relaxations with a learned potential, and not DFT (122 atoms): 36 s on one shared H100.", "rev-vdW-DF2 relaxation of a slab, 5 runs (100 to 122 atoms): 89 to 2,070 s each on 16 vCPUs (AMD EPYC, Intel Xeon).", "rev-vdW-DF2 single point on a slab, with a search for lower electronic states, 3 runs (100 to 122 atoms): 66 to 1,234 s each on 16 vCPUs (AMD EPYC, Intel Xeon).", "r²SCAN+rVV10 single point on a slab, with a search for lower electronic states, 2 runs (100 to 122 atoms): 385 to 884 s each on 16 vCPUs (AMD EPYC, Intel Xeon).", "optB88-vdW single point on a slab, with a search for lower electronic states, 2 runs (100 to 122 atoms): 130 to 158 s each on 16 vCPUs (AMD EPYC).", "RPBE single point on a slab, with a search for lower electronic states, 2 runs (100 to 122 atoms): 159 to 285 s each on 16 vCPUs (Intel Xeon).", "rev-vdW-DF2 force constants of an adsorbate by finite differences in the DFT code, 4 runs (122 atoms): 1,120 to 1,479 s each on 16 vCPUs (AMD EPYC, Intel Xeon)."]}